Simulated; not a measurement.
{"formula": "C12H8AgN3O5", "space_group": "P-1", "property": "orbital make-up of the electronic states", "method": {"name": "r²SCAN+rVV10, with Löwdin's projections of the states", "program": "our DFT code", "known_error": "In our tests on 61 crystals, our DFT code and VASP agreed within 0.05 eV on a centre and 1 point on a share nine times in ten, but another choice of orbitals often changes a share by 10 to 60% of itself, and typically moves a centre by 0.1 eV, or by 0.3 for an early metal's d and 0.7 for a metal's p."}, "notes": ["Our DFT code projects the states on free atoms' orbitals, made orthogonal by Löwdin's method, and our own script averages over energy, so counts and shares are approximate.", "A shell's centre is the mean energy of the middle 80% of its filled states, over all its element's atoms, and its marks are the means around their 10% and 90% points. Its count includes its share of the bonds, so a formally empty shell has one too.", "Energies are from the valence-band top, and states are counted down to −12 eV. A shell may have gaps between its marks, so its centre is a mean and needn't be a level. Weight in a distant band can pull a mark far out, and the centre too.", "The shares of the highest filled and the lowest empty state are means over any states that are degenerate with them. Those within 0.3 eV can differ, since a flatter band nearby can outweigh that state.", "The rest of the states lies in shells that aren't named, such as most elements' outer s, or in no orbital, as between the atoms. Most metals' empty p shells aren't projected on, so their neighbours' counts and shares take in part of that weight.", "The remaining notes are on the crystal's structure and ground state.", "r²SCAN+rVV10 puts Cu's and Ag's filled d levels too high, so such a compound's gap is typically 0.6 to 1.1 eV too narrow, and can close."], "caution": "Some of these results are doubtful; see the notes after them.", "values": {"filled_shells": {"Ag 4d": {"electrons_per_atom": 9.9, "centre_eV": -1.92, "lower_mark_eV": -3.5, "upper_mark_eV": -0.8}, "C 2p": {"electrons_per_atom": 2.6, "centre_eV": -5.6, "lower_mark_eV": -10.0, "upper_mark_eV": -1.4}, "O 2p": {"electrons_per_atom": 4.4, "centre_eV": -4.54, "lower_mark_eV": -9.2, "upper_mark_eV": -1.3}, "N 2p": {"electrons_per_atom": 3.1, "centre_eV": -6.32, "lower_mark_eV": -9.7, "upper_mark_eV": -1.3}, "H 1s": {"electrons_per_atom": 0.6, "centre_eV": -6.7, "lower_mark_eV": -10.3, "upper_mark_eV": -4.1}}, "shares_within_0.3_eV_of_the_valence_band_top_percent": {"C 2p": 45, "N 2p": 31, "O 2p": 11, "Ag 4d": 10, "the rest": 2}, "shares_within_0.3_eV_of_the_conduction_band_bottom_percent": {"C 2p": 55, "N 2p": 23, "O 2p": 18, "Ag 4d": 1, "the rest": 2}, "shares_of_the_highest_filled_state_percent": {"C 2p": 56, "N 2p": 39, "Ag 4d": 2, "O 2p": 1, "the rest": 1}, "shares_of_the_lowest_empty_state_percent": {"C 2p": 57, "N 2p": 21, "O 2p": 19, "Ag 4d": 1, "the rest": 2}}, "structure": {"cell": {"a": 5.101, "b": 10.309, "c": 10.87, "alpha": 99.78, "beta": 99.72, "gamma": 91.99}, "sites": [["Ag", "2i", 0.1375, 0.1854, 0.4579], ["C", "2i", 0.0273, 0.4074, 0.2873], ["C", "2i", 0.0495, 0.397, 0.8105], ["C", "2i", 0.0745, 0.4866, 0.1989], ["C", "2i", 0.1614, 0.5532, 0.636], ["C", "2i", 0.2349, 0.3609, 0.7336], ["C", "2i", 0.2921, 0.4394, 0.6468], ["C", "2i", 0.3174, 0.8137, 0.9561], ["C", "2i", 0.3201, 0.2564, 0.2156], ["C", "2i", 0.3683, 0.8961, 0.8609], ["C", "2i", 0.3685, 0.3362, 0.1218], ["C", "2i", 0.4617, 0.6975, 0.9602], ["C", "2i", 0.4538, 0.1406, 0.2192], ["O", "2i", 0.1217, 0.9352, 0.3729], ["O", "2i", 0.1507, 0.8457, 0.0249], ["O", "2i", 0.2429, 0.4485, 0.1166], ["O", "2i", 0.2915, 0.7907, 0.4819], ["O", "2i", 0.4547, 0.097, 0.6087], ["N", "2i", 0.155, 0.2934, 0.2958], ["N", "2i", 0.2328, 0.0038, 0.8585], ["N", "2i", 0.3176, 0.8764, 0.4144], ["H", "2i", 0.0019, 0.337, 0.8777], ["H", "2i", 0.0926, 0.0251, 0.9137], ["H", "2i", 0.204, 0.6156, 0.57], ["H", "2i", 0.2399, 0.056, 0.7883], ["H", "2i", 0.3381, 0.2719, 0.7411], ["H", "2i", 0.4427, 0.4112, 0.5895], ["H", "2i", 0.418, 0.0801, 0.2878], ["H", "2i", 0.4271, 0.6347, 0.0269]], "relaxed_in": "r²SCAN+rVV10", "starting_structure": "a measured one from the Crystallography Open Database"}, "ground_state": {"method": "r²SCAN+rVV10", "program": "our DFT code", "energy_above_hull_meV_per_atom": 387, "magnetic_order": "none"}, "notes_on_the_results": {"notes": ["What a shell has below the lowest energy that is counted, as in the 2s bands of N, O and F, is left out, so its count can be short. That limit may run through a band here, so the marks and centres of H 1s may depend on it."]}, "run_times": {"this_property": ["Our DFT code, r²SCAN+rVV10 single point with density of states (58 atoms, 45 k-points, 396-point k-mesh for the density of states): 2.7 min on 16 vCPUs (AMD EPYC)."]}}